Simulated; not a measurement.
{"formula": "AgCuIn2Se4", "space_group": "I-42m", "property": "Seebeck coefficient against doping and temperature", "of": {"carriers": "holes"}, "method": {"name": "Boltzmann equation at a constant relaxation time, on HSE06's bands with spin–orbit coupling", "program": "The DFT code and BoltzTraP2 26.3.1", "known_error": "In our tests on five undoped semimetals at 300 K, it had the wrong sign in two, and missed the measured coefficients by 8 to 79 μV/K, while it gave another, Fe₂VAl, a false gap of about 1 eV. In later tests with the DFT code on ScAs and WSi₂, whose bands overlap by over 1 eV, it had the right signs, and missed their small coefficients by up to 7 μV/K. In our tests on 16 doped crystals with gaps under 1 eV in r²SCAN, it missed 66 measured coefficients by 20 μV/K in the median, and nine in ten by under 70. Our tests had bands that were fitted to HSE06's levels at fewer k-points."}, "notes": ["Each mass is that of one parabolic band with as many holes and the same conductivity or Seebeck coefficient. Those are of the holes alone, and count the undoped crystal's own among them.", "The values without an axis are for grains of all orientations side by side.", "While one sign of carrier conducts, the coefficient depends on how the relaxation time changes with energy, and not on its length. The second set of values has scattering in proportion to the density of states, which in doped crystals missed measurements by more, nearly always falling short, and sometimes had the wrong sign.", "Doping only moves the Fermi level in the static crystal's bands, which is crude at 10²¹ per cm³. Phonon drag and polarons are left out, and whether the crystal can be so doped or so heated isn't calculated.", "The remaining notes are on the crystal's structure and ground state.", "r²SCAN+rVV10 puts Cu's and Ag's filled d levels too high, so such a compound's gap is typically 0.6 to 1.1 eV too narrow, and can close."], "caution": "Some of these results are doubtful; see the notes after them.", "structure": {"cell": {"a": 5.921, "c": 11.774}, "sites": [["Ag", "2a", 0, 0, 0], ["Cu", "2b", 0, 0, 0.5], ["In", "4d", 0, 0.5, 0.25], ["Se", "8i", 0.2338, 0.2338, 0.3825]], "relaxed_in": "r²SCAN+rVV10", "starting_structure": "a calculated one from the Alexandria database"}, "values": {"net_doping_per_cm3": [1e+18, 1e+19, 1e+20, 1e+21], "seebeck_coefficient_microvolt_per_K": {"300 K": [478, 290, 134, 54], "600 K": [592, 411, 228, 101], "900 K": [18, 462, 295, 139]}, "seebeck_coefficient_with_scattering_by_density_of_states_microvolt_per_K": {"300 K": [356, 181, 73, 23], "600 K": [134, 301, 140, 44], "900 K": [-364, -79, 188, 66]}, "seebeck_coefficient_by_axis_microvolt_per_K": {"a": {"300 K": [473, 287, 134, 54], "600 K": [591, 410, 228, 102], "900 K": [31, 464, 296, 141]}, "c": {"300 K": [490, 298, 134, 54], "600 K": [593, 413, 230, 99], "900 K": [-10, 459, 294, 134]}}, "conductivity_over_relaxation_time_1e18_per_ohm_m_s": {"300 K": [0.041, 0.4, 3.7, 32], "600 K": [0.037, 0.36, 3.5, 32], "900 K": [0.1, 0.35, 3.3, 31]}, "conductivity_over_relaxation_time_by_axis_1e18_per_ohm_m_s": {"a": {"300 K": [0.044, 0.43, 3.9, 33], "600 K": [0.039, 0.38, 3.7, 33], "900 K": [0.1, 0.36, 3.5, 32]}, "c": {"300 K": [0.036, 0.35, 3.4, 30], "600 K": [0.033, 0.33, 3.2, 29], "900 K": [0.097, 0.32, 3.0, 28]}}, "undoped_seebeck_coefficient_microvolt_per_K": {"300 K": -768, "600 K": -378, "900 K": -243}, "undoped_seebeck_coefficient_with_scattering_by_density_of_states_microvolt_per_K": {"300 K": -976, "600 K": -478, "900 K": -308}, "undoped_seebeck_coefficient_by_axis_microvolt_per_K": {"a": {"300 K": -751, "600 K": -370, "900 K": -237}, "c": {"300 K": -805, "600 K": -394, "900 K": -255}}, "undoped_conductivity_over_relaxation_time_1e18_per_ohm_m_s": {"300 K": 1.3e-05, "600 K": 0.012, "900 K": 0.15}, "undoped_conductivity_over_relaxation_time_by_axis_1e18_per_ohm_m_s": {"a": {"300 K": 1.4e-05, "600 K": 0.012, "900 K": 0.15}, "c": {"300 K": 1.3e-05, "600 K": 0.012, "900 K": 0.15}}, "undoped_carriers_of_each_sign_per_cm3": {"300 K": 37000000000000.0, "600 K": 3.8e+16, "900 K": 5.5e+17}, "fermi_level_below_the_valence_band_top_eV": {"300 K": [-0.07, 0.0, 0.09, 0.28], "600 K": [-0.21, -0.09, 0.05, 0.27], "900 K": [-0.37, -0.2, -0.01, 0.24]}, "conductivity_mass_in_electron_masses": {"300 K": [0.68, 0.7, 0.75, 0.88], "600 K": [0.77, 0.77, 0.8, 0.89], "900 K": [0.83, 0.83, 0.85, 0.92]}, "seebeck_mass_in_electron_masses": {"300 K": [0.89, 0.94, 1.1, 1.8], "600 K": [1.2, 1.2, 1.3, 1.8], "900 K": [1.5, 1.5, 1.5, 1.8]}, "highest_power_factor_over_relaxation_time_1e10_W_per_m_K2_s": {"300 K": 9.3, "600 K": 32, "900 K": 59}, "doping_at_that_power_factor_per_cm3": {"300 K": 1e+21, "600 K": 1e+21, "900 K": 1e+21}, "seebeck_coefficient_at_that_power_factor_microvolt_per_K": {"300 K": 54, "600 K": 101, "900 K": 139}, "with_a_coefficient_of_at_least_100_microvolt_per_K": {"highest_power_factor_over_relaxation_time_1e10_W_per_m_K2_s": {"300 K": 7.1}, "doping_at_that_power_factor_per_cm3": {"300 K": 2e+20}, "seebeck_coefficient_at_that_power_factor_microvolt_per_K": {"300 K": 101}}, "gap_of_these_bands_eV": 0.58}, "ground_state": {"method": "r²SCAN+rVV10", "program": "dft", "energy_above_hull_meV_per_atom": 6, "magnetic_order": "none"}, "notes_on_the_results": {"notes": ["HSE06's levels were calculated at every k-point. A rough fit to them, from r²SCAN's bands, served only to choose the first of those k-points.", "The bands have a gap of 0.58 eV, against next to no gap or overlap in r²SCAN with spin–orbit coupling. HSE06 was made self-consistent on a thin k-mesh, which can widen a narrow gap by about 0.05 eV.", "Within 0.3 eV of their top, the valence bands have maxima at Γ (one valley), at Γ (one valley, 0.05 eV lower) and at Γ (one valley, 0.28 eV lower).", "The sums count the calculated bands' states within 1.2 eV of the band edges, with BoltzTraP2's limit on the Fermi function's argument (fd._FD_XMAX) set to 60. For the second set, our script finds the mean squared velocity at each energy in bins of 0.005 meV, on up to eight randomly shifted k-meshes.", "BoltzTraP2 interpolated the bands from 122 k-points that symmetry leaves distinct, and misses further points near the edges by about 1 meV. As a check, the sums were repeated with those further points in the interpolation, with other random shifts. That changes the given tables of Seebeck coefficients and conductivities by 2% or less, with a coefficient's size taken as at least 86 μV/K and at most 500.", "If the real crystal has a gap, even HSE06 may leave it too narrow or closed, since the structure was relaxed without one, which can move the bonds that set it.", "The undoped crystal's own electrons and holes change the coefficient by 10 μV/K or more up to 10¹⁸ per cm³ at 600 K and up to 10¹⁹ at 900 K, and the second set's often at heavier doping and lower temperature too. Those values hang on the gap, and on giving electrons and holes the same relaxation time.", "The undoped values hang on the gap, and the coefficient above all on the assumption that electrons and holes have the same relaxation time. At 300 and 600 K they hold only for a perfect crystal, since a real one's defects can outnumber so few carriers.", "The highest power factor is sought among the dopings of 10¹⁷ to 10²¹ per cm³ that give the coefficient the carriers' own sign, and leave the Fermi level within 0.5 eV of the gap. At 300, 600 and 900 K it is still rising at one of those limits. At 300 K its coefficient is under 100 μV/K in size, so the carriers' own conduction of heat would leave a poor thermoelectric."]}, "run_times": {"this_property": ["r²SCAN single point, 2 runs (8 atoms): 7 s (75 k-points) and 17 s (432 k-points) on 4 vCPUs (AMD EPYC).", "r²SCAN single point with band energies, 2 runs (8 atoms, 245 k-points): 11 s (bands at 3 k-points) and 27 s (bands at 105 k-points) on 4 vCPUs (AMD EPYC).", "r²SCAN single point with band energies (8 atoms, 245 k-points, bands at 301 k-points): 20 s on 16 vCPUs (AMD EPYC).", "r²SCAN+SOC single point with band energies, 6 runs (8 atoms, 245 k-points): from 12 s (bands at 5 k-points) to 43 s (bands at 72 k-points) on 16 vCPUs, summing to 2.4 min.", "Gaussian-process model of a hybrid's correction to the bands, 5 runs: 1 s each on 4 vCPUs (AMD EPYC), summing to 5 s.", "HSE06+SOC single point with band energies, 4 runs (8 atoms, 16 k-points, light settings): from 1.8 min to 2.6 min (both of those: bands at 13 k-points) on 16 vCPUs (AMD EPYC), summing to 8.6 min.", "HSE06+SOC single point with band energies, 2 runs (8 atoms, 16 k-points, light settings): 29 min (bands at 83 k-points) and 31 min (bands at 84 k-points) on 16 vCPUs (Intel Xeon).", "BoltzTraP2, band interpolation and Boltzmann transport, 2 runs (8 atoms, 8 bands): 19 s (122 irreducible k-points) and 20 s (150 irreducible k-points) on 4 vCPUs (Intel Xeon).", "BoltzTraP2, band interpolation and search for valleys (8 atoms, 8 bands, 122 irreducible k-points): 15 s on 4 vCPUs (Intel Xeon).", "Together these used 19 vCPU-hours."]}}